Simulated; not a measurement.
{"kind": "the pinning of a ferroelectric domain wall by a point defect", "material": "AlN", "phase": "wurtzite (P6₃mc), whose non-polar parent has flat hexagonal layers. That phase is assumed, and needn't be the stable one, nor switch in practice", "condition": "a bulk crystal strained across its polar axis, by +4% in both directions, with c relaxed, as in a film", "wall": "180° wall on (21-30), an IDB* with a kink every 2½ cells, whose step moves those kinks", "defect": "Si in place of Al, with a charge of +1", "site": "at (0.333, 0.667, 0) of the non-polar parent's cell", "method": "Plane-wave PAW DFT at 0 K, with no applied field and no zero-point energy, in our DFT code, whose builds are named with the runs below. The main method is r²SCAN+rVV10, on whose forces the structures were relaxed. The periodic cell has 216 sites and two walls, and is 29 Å long. Its vectors are held at the clean cell's, midway through a step. The defect repeats every 8.5 Å along the wall, one to 83 Å², and every energy is for that area. A uniform background balances its charge, with no correction. Its images make a charged sheet, whose field can attract a wall that is more polarisable than a domain. One wall was put at 8 places, 1.1 Å apart. At each, the defect began on its own site, wherever the switching had carried that, and its diffusion wasn't searched. Deep in a domain the defect lies 8.8 Å or more from either wall. Each time DFT relaxed it, the learned potential PET-MAD then relaxed 11 shaken copies, and DFT tried the lowest other forms that it found, and those from the wall's other places, if any. A wall's stated distance leaves out any slide or lean of under a fifth of a step. At its lowest place, the host's moves and any empty site count from a clean cell whose wall lies only about there, which can shift them by 0.1 Å or more. A climbing elastic band joins each place to the next. It began on the clean wall's path, and on another too where PET-MAD found a lower one from other orders of the moving rows. The values in r²SCAN, PBEsol, LDA and HSE06 are single points on the main method's structures, stretched to each one's own lattice, which tend to agree better than separate relaxations would. Our DFT code's energies are on a shifted 2×2×1 k-mesh, at a cutoff of 540 eV (510 in HSE06). Its search for lower electronic states was on for each of those points, which were closed shells, without spin.", "numerical_checks": "For 55 cases in AlN, GaN and ZnO, a cell of 1.5 or 2 times the area, with longer columns, changed 54 bindings by 0.012 eV on average (7% of their mean size, and 0.15 eV at most, though some under 0.04 eV rose by half or more), and one by 0.22 eV, or 46% (GaN's N vacancy with a charge of +3, which took another form in the wider cell). But the barrier through the defect, less the clean wall's, fell in 46 of the 47 that have one, on average by about 100% of its mean size, and in nine enough to change its sign. For three defects in PbTiO₃, at 2.25 times the area, those two changes were 27% and 87%. For six at HfO₂'s Pbca wall, at twice the area, they were 7% and 104%, and for a charged vacancy the second changed sign. At another of HfO₂'s (010) walls three bindings fell by 8 to 38%, most for a charged vacancy that had held the wall partway through a step. So barriers, and such bindings, hold only for the cell that is named. Other walls of fluorites, and the niobates, hadn't been compared so. In 16 cases VASP's bindings on the same structures differed by 4% on average. Three times as many shaken copies changed none of 15 defects in AlN, HfO₂ and PbTiO₃ by over 1 meV, but shakes can miss a lower form altogether. Only fluorites can have had such starts, and the method says if they did. ", "series": ["The 180° wall on (21-30), an IDB* with a kink every 2½ cells, whose step moves those kinks, in AlN, a bulk crystal strained across its polar axis, by +4% in both directions, with c relaxed, as in a film, with a defect at (0.333, 0.667, 0) of the non-polar parent's cell, in a supercell of 216 sites, changing the defect", "The 180° wall on (21-30), an IDB* with a kink every 2½ cells, whose step moves those kinks, in AlN, with Si in place of Al, with a charge of +1, at (0.333, 0.667, 0) of the non-polar parent's cell, changing the biaxial strain"], "lab_check": "No measured barrier or binding energy was found, nor any directly measured wall energy, so those are unchecked. The main method met five of six marks on walls' structure and gap, which were set beforehand. At GaN's (10-10) wall one domain's Ga layers lie 7.5 pm along c from the other's N layers, against a measured 8 ± 1 (7% less), and the wall expands by 4.7 pm, against 0 ± 4, which is the miss (1.7% of the planes' spacing; Labat et al., doi:10.1021/acsnano.5b03857). That plane is lower than (11-20), as is seen. The gap there is unchanged within 0.4%, where luminescence suggests a fall of 0.55% (arXiv:1607.04036). That met its mark only barely, so small changes of a gap shouldn't be trusted. In GaN with 31% Sc, the steps between facing columns are 2% larger for the metals, and 15% smaller for N, than those imaged in a film that its authors modelled at that share (arXiv:2312.08645).", "frame": "The wall lies in the xy plane, with the domain A above it and B below, and a step moves it upwards, so that B grows. From the non-polar parent, A's cations are shifted against its anions towards +x, and B's towards −x, and at a 90° wall both towards +z as well. A row is a line of atoms along x.", "meanings": "The binding energy is how far the lowest of the wall's places lies below the defect deep in the domain that it prefers. It's about zero or negative for a defect that repels the wall. The highest climb is the largest rise from any place to a later one as the wall passes, where steps beyond those calculated are taken to have the clean barrier.", "binding_energy_eV": {"r²SCAN+rVV10": 0.07, "r²SCAN": 0.071, "PBEsol": 0.067, "LDA": 0.067, "HSE06": 0.071}, "energy_deep_in_B_less_that_deep_in_A_eV": {"r²SCAN+rVV10": 0.0, "r²SCAN": 0.0, "PBEsol": 0.0, "LDA": -0.001, "HSE06": 0.0}, "clean_wall's_barrier_eV": {"r²SCAN+rVV10": 0.665, "r²SCAN": 0.678, "PBEsol": 0.581, "LDA": 0.598, "HSE06": 0.654}, "barrier_of_the_step_through_the_defect_upwards_and_downwards_eV": {"r²SCAN+rVV10": [1.231, 1.233], "r²SCAN": [1.251, 1.252], "PBEsol": [1.092, 1.094], "LDA": [1.112, 1.114], "HSE06": [1.238, 1.239]}, "highest_climb_to_pass_the_defect_upwards_and_downwards_eV": {"r²SCAN+rVV10": [1.284, 1.335], "r²SCAN": [1.299, 1.351], "PBEsol": [1.149, 1.195], "LDA": [1.174, 1.221], "HSE06": [1.29, 1.341]}, "agreement": "The methods agree on the sign of the defect's binding energy to the wall, and span 6% of the largest value. The methods agree on the sign of the barrier of the step through the defect, as the mean of its two directions, less the clean wall's, and span 12% of the largest value. The methods agree on the sign of the highest climb to pass the defect, in the harder direction, less the clean wall's barrier, and span 10% of the largest value.", "as_the_wall_passes": {"states": ["defect deep in A", "wall 3.5 Å below the defect", "top of band 1", "wall 2.5 Å below the defect", "top of band 2", "wall 1.4 Å below the defect", "top of band 3", "wall 0.4 Å below the defect", "top of band 4", "wall 0.7 Å above the defect", "top of band 5", "wall 1.8 Å above the defect", "top of band 6", "wall 2.8 Å above the defect", "top of band 7", "wall 3.9 Å above the defect", "defect deep in B"], "energies_eV": {"r²SCAN+rVV10": [0.0, 0.013, 0.657, -0.02, 0.62, 0.075, 0.736, 0.033, 1.264, 0.032, 0.578, -0.071, 0.602, -0.031, 0.646, 0.004, 0.0], "r²SCAN": [0.0, 0.014, 0.67, -0.019, 0.633, 0.072, 0.745, 0.029, 1.28, 0.028, 0.59, -0.071, 0.615, -0.031, 0.659, 0.004, 0.0], "PBEsol": [0.0, 0.01, 0.572, -0.02, 0.538, 0.075, 0.652, 0.037, 1.128, 0.035, 0.499, -0.067, 0.521, -0.03, 0.562, 0.002, 0.0], "LDA": [0.0, 0.01, 0.588, -0.021, 0.554, 0.08, 0.675, 0.041, 1.153, 0.039, 0.515, -0.068, 0.537, -0.031, 0.579, 0.002, -0.001], "HSE06": [0.0, 0.013, 0.647, -0.02, 0.61, 0.074, 0.724, 0.031, 1.27, 0.03, 0.567, -0.072, 0.592, -0.032, 0.636, 0.003, 0.0]}}, "in_r²SCAN+rVV10": {"clean_wall_energy_mJ_per_m2": 236, "single_domain": {"lattice_Å": {"a": 3.228, "c": 4.846}, "tensile_stress_GPa": {"a": 16.4, "c": 0.0}, "change_of_polarisation_as_the_wall_passes_by_Berry_phases_µC_per_cm2": 232.2}, "deep_in_A": {"Si in place of Al": {"distances_to_the_nearest_counter_ions_Å": [1.78, 1.81, 1.81, 1.81, 2.99], "Bader_charge": 3.12}, "furthest_move_of_a_host_atom": "N, by 0.14 Å"}, "deep_in_B": {"Si in place of Al": {"distances_to_the_nearest_counter_ions_Å": [1.78, 1.81, 1.81, 1.81, 2.99], "Bader_charge": 3.12}, "furthest_move_of_a_host_atom": "N, by 0.13 Å"}, "at_the_lowest_of_the_wall's_places": {"Si in place of Al": {"distances_to_the_nearest_counter_ions_Å": [1.78, 1.8, 1.8, 1.81, 3.0], "Bader_charge": 3.13}, "furthest_move_of_a_host_atom": "N, by 0.13 Å"}}, "from_the_last_filled_level_to_the_first_empty_one_on_the_k-mesh_deep_in_A_deep_in_B_and_at_the_lowest_place_eV": {"about": "The charged sheet bends the bands across this cell, which can narrow these by 1 eV or more, and in a squat cell its images can widen them. So they're neither the crystal's gap nor a lone defect's level.", "r²SCAN+rVV10": [4.53, 4.53, 4.45], "HSE06": [5.28, 5.28, 5.2], "with_the_walls_and_no_defect": {"r²SCAN+rVV10": 4.87, "HSE06": 5.62}}, "structure_in_r²SCAN+rVV10": {"about": "The atoms within 3.9 Å of the defect at the lowest of the wall's places, in Å from it.", "atoms": ["Si 0.000 0.000 0.000", "N -1.777 0.001 -0.002", "N 0.516 -1.139 1.291", "N 0.515 1.695 0.307", "N 0.524 -0.576 -1.636", "N 2.998 0.000 -0.001", "Al -2.372 1.842 0.332", "Al -2.374 -1.241 1.406", "Al -2.392 -0.621 -1.790", "Al 2.468 -0.607 -1.743", "Al 2.485 -1.212 1.378", "Al 2.490 1.801 0.328", "Al 0.045 -3.034 1.017", "Al 0.026 3.031 -1.077", "Al 0.025 0.631 -3.170", "Al 0.026 -2.464 -2.100", "Al 0.625 2.439 2.181", "Al 0.622 -0.576 3.234", "N -1.876 -3.032 1.035", "N -1.872 0.611 -3.159", "N -1.870 -2.441 -2.104", "N -1.868 3.051 -1.054", "N 0.123 1.229 3.556", "N 0.550 2.441 -2.815", "N 0.553 -3.690 -0.701"]}, "run_times": ["r²SCAN+rVV10 relaxation of the unit cell in our DFT code, with starts or steps proposed by the learned potential PET-MAD, and its Berry phases, 2 runs (4 atoms): 26 to 50 s each on 8 vCPUs (AMD EPYC).", "r²SCAN+rVV10 relaxations and elastic bands of a clean wall in our DFT code, with starts or steps proposed by the learned potential PET-MAD (108 atoms): 762 s on 8 vCPUs (AMD EPYC).", "r²SCAN+rVV10 single points in our DFT code, with a search for lower electronic states (108 atoms): 97 s on 8 vCPUs (AMD EPYC).", "r²SCAN+rVV10 relaxations and elastic bands of the clean wall in the defect's cell, in our DFT code, with starts or steps proposed by the learned potential PET-MAD (216 atoms): 2,131 s on 16 vCPUs (AMD EPYC).", "r²SCAN+rVV10 relaxations of the defect with the wall at one place, in our DFT code, with starts or steps proposed by the learned potential PET-MAD, 10 runs (216 atoms): 96 to 385 s each on 16 vCPUs (AMD EPYC, Intel Xeon).", "r²SCAN+rVV10 relaxations in our DFT code, where the defect's forms at the wall's places differed, from each other's: 6 s on 16 vCPUs (AMD EPYC).", "r²SCAN+rVV10 elastic bands of one step of the wall, in our DFT code, with starts or steps proposed by the learned potential PET-MAD, 7 runs (216 atoms): 419 to 3,534 s each on 16 vCPUs (AMD EPYC, Intel Xeon).", "r²SCAN+rVV10 single points in our DFT code, with a search for lower electronic states, 2 runs (216 atoms): 390 to 534 s each on 16 vCPUs (AMD EPYC).", "r²SCAN relaxation of the unit cell in our DFT code, with starts or steps proposed by the learned potential PET-MAD, and its Berry phases, 2 runs (4 atoms): 22 to 28 s each on 8 vCPUs (AMD EPYC).", "r²SCAN single points in our DFT code, with a search for lower electronic states, 2 runs (216 atoms): 291 to 462 s each on 16 vCPUs (AMD EPYC).", "PBEsol relaxation of the unit cell in our DFT code, with starts or steps proposed by the learned potential PET-MAD, and its Berry phases, 2 runs (4 atoms): 20 to 32 s each on 8 vCPUs (AMD EPYC).", "PBEsol single points in our DFT code, with a search for lower electronic states, 2 runs (216 atoms): 179 to 357 s each on 16 vCPUs (AMD EPYC).", "LDA relaxation of the unit cell in our DFT code, with starts or steps proposed by the learned potential PET-MAD, and its Berry phases, 2 runs (4 atoms): 17 to 19 s each on 8 vCPUs (AMD EPYC).", "LDA single points in our DFT code, with a search for lower electronic states, 2 runs (216 atoms): 158 to 527 s each on 16 vCPUs (AMD EPYC).", "HSE06 relaxation of the unit cell in our DFT code, with starts or steps proposed by the learned potential PET-MAD, 2 runs (4 atoms): 19 to 23 s each on 8 vCPUs (AMD EPYC).", "HSE06 single points in our DFT code, with a search for lower electronic states (216 atoms): 3,358 s on 16 vCPUs (AMD EPYC).", "HSE06 single points in our DFT code, with a search for lower electronic states (216 atoms): 186 s on one H100."]}